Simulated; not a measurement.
{"formula": "CdZnTe2", "space_group": "P-4m2", "property": "point defect", "of": {"defect": "Li on Cd's site"}, "method": {"name": "r²SCAN+rVV10 supercell at one k-point, searched from several starting structures in PBEsol, corrected for its size, and set against HSE06's band edges", "program": "VASP 6.6.1, with our DFT code for the band edges and the permittivity, and pydefect 0.10.1 for the correction", "known_error": "Twenty-four acceptors' levels were 0.26 eV from measured ones on average, and mostly too deep; formation energies were 0.5 eV off for Schottky and Frenkel pairs, nearly all in halides, and a like calculation of neutral oxygen vacancies was 0.8 eV off."}, "notes": ["Charges from +1 to −1 were calculated, in a supercell of 48 atoms whose images lie 11.8 Å apart. There, at one mean-value k-point, away from Γ, VASP relaxed seven defect structures with PBEsol, and then, with r²SCAN+rVV10, the best at each charge that the defect held. A relaxation stops, often at its first step in the second functional, once it is predicted to gain under 4 meV more in the first or 8 meV in the second, and that gain is counted. One that runs out of steps may have up to 50 meV left. The size correction (after Kumagai and Oba) uses a static permittivity of 10.4 to 10.6 by axis.", "Only the nearest neighbours are listed, so longer bonds may be left out.", "The remaining notes are on the crystal's structure and ground state.", "The gap in r²SCAN+rVV10 is typically 20 to 30% too narrow, by our tests.", "With spin–orbit coupling a gap in r²SCAN+rVV10 is usually too narrow, so it needn't be nearer the real one than the gap without."], "structure": {"cell": {"a": 4.436, "c": 6.346}, "sites": [["Cd", "1a", 0, 0, 0], ["Zn", "1c", 0.5, 0.5, 0.5], ["Te", "2g", 0, 0.5, 0.2705]], "relaxed_in": "r²SCAN+rVV10", "starting_structure": "an ordered model of a disordered alloy, made by putting other elements into a structure from the Materials Project or the Crystallography Open Database and relaxing it with the learned potential PET-OMat"}, "values": {"host_band_gap_eV": 1.82, "stable_charges": [0, -1], "transition_levels": [{"charges": "0/-1", "above_valence_band_eV": 0.06, "below_conduction_band_eV": 1.76, "kind": "shallow acceptor"}], "formation_energy_with_fermi_level_at_valence_band_top_eV": {"+1": 1.35, "0": 0.82, "-1": 0.89}, "formation_energy_with_fermi_level_in_mid_gap_eV": -0.02, "growth_for_these_energies": {"favours_the_defect": "most", "chemical_potentials_from_elements_at_0_K_eV": {"Li": -1.77, "Cd": -1.03}, "in_equilibrium_with": ["the phases into which the crystal would decompose, in its place", "elemental Te", "solid ZnTe from the Materials Project", "solid Li₂Te from the Materials Project"]}}, "ground_state": {"method": "r²SCAN+rVV10", "program": "our DFT code", "energy_above_hull_meV_per_atom": 12, "magnetic_order": "none"}, "notes_on_the_results": {"notes": ["Aligned by the mean electrostatic potential, HSE06's valence-band top lies 0.24 eV below r²SCAN+rVV10's, and its conduction-band bottom 0.21 eV above r²SCAN+rVV10's, whose gap is 1.37 eV with the supercell's settings. These values leave out spin–orbit coupling, which narrows the ground state's gap by 0.27 eV. Unless it is said below, a deep level stays put while those edges move, so its depth changes by that edge's shift.", "The level (0/−1) is shallow: no deeper state of its hole was found by a search that began in PBEsol, and a hydrogen-like model with a calculated band mass of 0.51 free-electron masses binds it by roughly 0.063 eV. No positive state was found to be stable in the gap (though the crossing (+1/−1) lies only 0.23 eV inside the valence band).", "At a charge of −1, it has 4 Te at 2.70 Å, where Cd had 4 Te at 2.80 Å.", "At a charge of +1 it or the atoms near it can rearrange, but the best such structure that was found misses being stable by 0.53 eV where it comes nearest: it has 4 Te at 2.58 to 2.77 Å, where Cd had 4 Te at 2.80 Å, and lies 0.5 Å off the site, and 2 Te atoms have moved 0.8 Å off their sites.", "These energies put the crystal 12 meV per atom above its competing phases of other formulas, which is within the functional's error, so it is taken as level with them, which narrows the chemical potentials' range or fixes them.", "With the Fermi level less than 0.93 eV below the conduction-band bottom its energy is below zero, so it would form until it had pushed the Fermi level back.", "The remaining notes are on the crystal's structure and ground state.", "Another structure of this formula, one from the Materials Project in space group I-42d, lies 8 meV per atom below the crystal."]}, "run_times": {"this_property": ["Our DFT code, r²SCAN single point, 2 runs (4 atoms): 5 s (72 k-points) and 7 s (294 k-points) on 4 vCPUs (AMD EPYC).", "Our DFT code, r²SCAN single point with band energies, 3 runs (4 atoms): from 4 s (72 k-points, bands at 13 k-points) to 10 s (72 k-points, bands at 66 k-points) on 4 vCPUs (AMD EPYC), summing to 18 s.", "Our DFT code, HSE06 single point with band energies (4 atoms, 108 k-points, bands at 2 k-points): 22 s on 16 vCPUs (Intel Xeon).", "Our DFT code, r²SCAN DFPT Γ-point phonons, permittivity and Born charges with their ground state (4 atoms, 245 k-points, 700-point k-mesh for the density and further k-points of its own for the field's response): 1.8 min on 4 vCPUs (Intel Xeon Platinum 8375C).", "pydefect, finite-size charge corrections, 6 runs: 1 to 3 s each on 4 vCPUs (AMD EPYC), summing to 12 s.", "Its runs, timed or not, include those on the perfect crystal, and any on an element, but not those behind its hull of competing phases."]}}